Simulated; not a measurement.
{"formula": "K2PtIn2O6", "space_group": "C2/m", "property": "electric field gradients and quadrupole couplings", "method": {"name": "r²SCAN", "program": "dft", "known_error": "In our tests on 74 crystals, 83 quadrupole couplings of various elements lay typically 10% from the measured ones, and within 25% four times in five, though small ones can be far off."}, "notes": ["The gradients are for atoms at rest. Vzz is the tensor's principal value of largest size. A coupling is the size of eQVzz/h, for the isotope's tabulated quadrupole moment Q (Stone, IAEA, INDC(NDS)-0833, 2021). A site's number counts its element's sites in the structure's order.", "Spin–orbit coupling is left out, which can move the gradients at and beside Pt and In. In our tests it moved some heavy elements' by next to nothing, and Bi's in Bi₂Se₃ by over half.", "The remaining notes are on the crystal's structure and ground state.", "In our tests on compounds of Rh, Ir, Pd, Pt or Au with oxygen or a halogen, the gap in r²SCAN was typically 30 to 50% narrower than HSE06's, which may itself be too wide."], "values": {"sites": {"K": {"Vzz_1e21_V_per_m2": -4.18, "asymmetry": 0.03, "isotope": "39K", "quadrupole_coupling_size_MHz": 6.1, "highest_NQR_line_MHz": 3.05}, "Pt": {"Vzz_1e21_V_per_m2": null}, "In": {"Vzz_1e21_V_per_m2": 9.63, "asymmetry": 0.04, "Vzz_axis": "at 64° to its shortest bond (to O)", "isotope": "115In", "quadrupole_coupling_size_MHz": 180, "highest_NQR_line_MHz": 30.0}, "O1": {"Vzz_1e21_V_per_m2": 8.96, "asymmetry": 0.38, "isotope": "17O", "quadrupole_coupling_size_MHz": 5.55, "highest_NQR_line_MHz": 1.62}, "O2": {"Vzz_1e21_V_per_m2": 9.14, "asymmetry": 0.49, "isotope": "17O", "quadrupole_coupling_size_MHz": 5.66, "highest_NQR_line_MHz": 1.63}}}, "structure": {"cell": {"a": 5.621, "b": 9.612, "c": 6.424, "beta": 106.52}, "sites": [["K", "4g", 0, 0.1664, 0], ["Pt", "2c", 0, 0, 0.5], ["In", "4h", 0, 0.335, 0.5], ["O", "4i", 0.2536, 0, 0.3273], ["O", "8j", 0.2121, 0.1576, 0.6732]], "relaxed_in": "r²SCAN", "starting_structure": "a guess, made by putting other elements into another crystal's structure, and relaxing or resizing it with learned potentials"}, "ground_state": {"method": "r²SCAN", "program": "dft", "energy_above_hull_meV_per_atom": 0, "magnetic_order": "none"}, "notes_on_the_results": {"notes": ["In 10²¹ V/m², Vzz comes out as −2.97 (asymmetry 0.36) at Pt. That isn't given as a value, since it's what is left of large parts that cancel, on which our codes have disagreed.", "By Löwdin's projections, In's p orbital along the axis of Vzz holds 0.39 electrons, and the two across it 0.41 each on average. These counts move charge from anions to cations, so they compare only between sites with like neighbours, and to about 0.03 electron. In our tests an imbalance of under 0.2 electron followed the gradient poorly."]}, "run_times": {"this_property": ["r²SCAN single point with electric field gradients (11 atoms, 245 k-points): 19 s on 4 vCPUs (Intel Xeon).", "r²SCAN single point (11 atoms, 245 k-points): 29 s on 4 vCPUs (Intel Xeon).", "Together these used 3.2 vCPU-minutes."]}}